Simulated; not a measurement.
{"formula": "CuGeO3", "space_group": "Pmma", "property": "electric field gradients and quadrupole couplings", "method": {"name": "r²SCAN+U+rVV10 (U = 3 eV on Cu)", "program": "dft", "known_error": "In our tests on 74 crystals, none a known magnet or with a U, 83 quadrupole couplings lay typically 10% from the measured ones, but small ones can be far off, and in four salts with nearly degenerate d orbitals Fe's Mössbauer splittings were mostly 1.6 to 3 times too large."}, "notes": ["The gradients are for atoms at rest. Vzz is the tensor's principal value of largest size. A coupling is the size of eQVzz/h, for the isotope's tabulated quadrupole moment Q (Stone, IAEA, INDC(NDS)-0833, 2021). A site's number counts its element's sites in the structure's order.", "The gradients are those of the magnetic state, whose order, uneven filling of the orbitals or slight distortion can give a site a gradient or an asymmetry that the structure's symmetry forbids. Where it makes a site's atoms differ, the largest is given. An NQR line leaves out the hyperfine field of that order, which would split it.", "The remaining notes are on the crystal's structure and ground state.", "In our tests on ten oxides and oxychlorides of divalent Cu, the gap in r²SCAN with a U missed measured ones by 0.4 eV on average, and was from 1.0 too narrow to 0.4 too wide.", "r²SCAN+U+rVV10 can choose the wrong magnetic order, or give one to a crystal that really has none."], "caution": "Some of these results are doubtful; see the notes after them.", "values": {"sites": {"Cu": {"Vzz_1e21_V_per_m2": -13.9, "asymmetry": 0.16, "Vzz_axis": "at 87° to its shortest bond (to O)", "isotope": "63Cu", "quadrupole_coupling_size_MHz": 74.1, "highest_NQR_line_MHz": 37.2}, "Ge": {"Vzz_1e21_V_per_m2": -3.94, "asymmetry": 0.02, "isotope": "73Ge", "quadrupole_coupling_size_MHz": 18.7, "highest_NQR_line_MHz": 3.11}, "O1": {"Vzz_1e21_V_per_m2": -11.1, "asymmetry": 0.88, "isotope": "17O", "quadrupole_coupling_size_MHz": 6.84, "highest_NQR_line_MHz": 1.85}, "O2": {"Vzz_1e21_V_per_m2": -9.61, "asymmetry": 0.81, "isotope": "17O", "quadrupole_coupling_size_MHz": 5.95, "highest_NQR_line_MHz": 1.62}}}, "structure": {"cell": {"a": 8.215, "b": 2.947, "c": 4.806}, "sites": [["Cu", "2a", 0, 0, 0], ["Ge", "2f", 0.25, 0.5, 0.437], ["O", "2e", 0.25, 0, 0.6448], ["O", "4j", 0.078, 0.5, 0.2247]], "relaxed_in": "r²SCAN+U+rVV10 (U = 3 eV on Cu)", "starting_structure": "a calculated one from the Materials Project"}, "ground_state": {"method": "r²SCAN+U+rVV10", "program": "dft", "energy_above_hull_meV_per_atom": 43, "magnetic_order": "antiferromagnetic"}, "notes_on_the_results": {"notes": ["By Löwdin's projections, Cu's d orbitals hold 9.24 electrons, and dxy + dx²−y² − (dxz + dyz)/2 − dz² is −0.67, with z along the axis of Vzz. These counts move charge from anions to cations, so they compare only between sites with like neighbours, and to about 0.03 electron. A positive imbalance makes Vzz more positive, but uneven p orbitals, which aren't counted, often outweigh it.", "Where the asymmetry is near 1, Vzz's sign and axis say little.", "The remaining notes are on the crystal's structure and ground state.", "The crystal's relaxation began in space group Pmna with 20 atoms in the primitive cell, and ended within 0.03 Å of the higher symmetry of space group Pmma.", "The electrons with a U may settle in several states, and this is the lowest that a search found in this cell."]}, "run_times": {"this_property": ["r²SCAN+U+rVV10 single point with electric field gradients (20 atoms, 180 k-points, spin-polarised): 19 s on 16 vCPUs (AMD EPYC).", "r²SCAN+U+rVV10 single point (20 atoms, 180 k-points, spin-polarised): 30 s on 16 vCPUs (AMD EPYC).", "Together these used 13 vCPU-minutes."]}}